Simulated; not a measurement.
{"title": "On amorphous AlOF, one Al atom takes 1 I in exchange for the surface's halide", "sort": "ligand exchange", "process": "A model of a step in thermal atomic layer etching. Materials and reagents are varied systematically, so this pair needn't be a known or workable etch.", "surface": "amorphous AlOF. The reacting atom is one of the top Al atoms, chosen for its bonds to F. As prepared it has 4 F and 2 O as neighbours, of which 1 F is terminal. But the starting surface here is a rebuilt form that a search found, 0.21 eV below the prepared one in r²SCAN+rVV10, in which the Al atom has 4 F and 2 O as neighbours. An O and an F have also traded sites about 5 Å from that atom, which gives 0.05 eV of that gain.", "notation": "Each energy is that of its equation's right side less the left, so it's negative where energy is released. What isn't in square brackets is a gas.", "series": [{"series": "On fluorides and fluorinated surfaces, a metal atom takes 1 I in exchange for the surface's halide", "what_changes": "the surface", "here": "amorphous AlOF"}, {"series": "On amorphous AlOF, one Al atom takes 1 of an anionic ligand in exchange for the surface's halide", "what_changes": "the ligand", "here": "I"}, {"series": "On amorphous AlOF, one Al atom takes one I after another", "what_changes": "their number", "here": 1}], "method": {"slab": "The slab is the lowest of 16 melts that were quenched within about 25 ps by the learned potential PET-MAD with D3(BJ). Both its sides were relaxed in r²SCAN+rVV10 before its lowest atoms were held. For this record DFT relaxed all but the 50 held atoms of the slab's 108 (Al₃₆O₃₆F₃₆), in a periodic cell of 11.80 by 11.80 Å at 90° (1.39 nm²) that is 30 Å high.", "dft": "Plane-wave PAW DFT in our DFT code, with a cutoff of 570 eV (around which the plane waves fade out), the Γ point alone, Gaussian smearing of 0.02 eV and a dipole correction. Each gas is one molecule in a box, at the same cutoff. Structures were converged on r²SCAN+rVV10's own forces, to 0.03 eV/Å unless a doubt says otherwise, by our optimiser, in which a learned potential only chooses the next point. Each energy is then a single point with a search for lower electronic states, magnetic ones included. The values in HSE06-D3(BJ), rev-vdW-DF2, RPBE and ωB97M-V are such single points on r²SCAN+rVV10's structures, and not those methods' own minima or saddles. RPBE has no dispersion term, so can put a state that dispersion binds, as it does a large adsorbed molecule, far too high.", "search": "Each changed surface was searched with the potential PET-MAD-S 1.6, learned from r²SCAN without spin, with D3(BJ) added, in 432 to 672 relaxations from random starts, short hot dynamics, ligands placed anew and hops of anions. Only forms in which every ligand is whole and bonded to the reacting atom, and no other metal atom has moved by over 1.6 Å, were counted. Those counts include a deeper search, from new starts and with more moves of anions, for the starting surface, the surface with 1 I on its Al atom and 1 F fewer and the surface without its Al atom and 3 F. The prepared surface stays the start unless DFT puts another form over 0.1 eV lower. A further search began from a form of the state before that DFT had relaxed. The vacancy was also searched without the limit on moves. More starts were then made from these states' forms and their relatives' (with other ligands, or more or fewer, on this slab or a like one), and most were first relaxed and ranked with a second learned potential. Such a start led DFT to the given form of [the starting surface], [the surface without its Al atom and 3 F] and [the surface without its Al atom and 3 F, with its other metal atoms free to change sites]. This record's counts and times leave out that ranking, and the starts that weren't kept. Molecules' shapes and spins were searched with the learned potential OrbMol-v2. DFT relaxed the lowest one or few of each, and its own lowest is given. A lower form may exist."}, "known_errors": ["This sort missed our check against the temperatures at which chlorosilanes and TiCl₄ begin to etch fluoride powders, which tests only an order. Over 17 cases, the energy of an atom's whole removal from one flat face in r²SCAN+rVV10 put 28 of 38 like pairs (74%) in the measured order, where the mark was 75% and chance gives 50%. Those cases rest on seven slabs, and no other ligand or sort of surface was tested.", "A search with twice the effort and another seed led DFT to a form of one of the changed surfaces over 0.1 eV lower in 11 of 46 repeated cases (by up to 1.33 eV). Those repeats were made without any deeper search. On halides, slabs with 1.5 to 2.1 times the atoms changed 12 cases' energies by 0.076 eV on average (2.1% of their mean size), and by at most 0.22. VASP, on the same structures and where it found the same total moments, changed 26 cases' energies by 0.035 eV on average (1.3% of their mean size), and by at most 0.18. A finer k-mesh changed 24 cases' energies by 0.007 eV on average (0.2% of their mean size), and by at most 0.08.", "With two or more ligands on the atom, one search alone can miss a far lower form. ", "Molecules and crystals passed our check of the changes between like cases, against measured or tabulated enthalpies, which include the vibrations that these energies lack. r²SCAN+rVV10's mean errors, with their shares of the enthalpies' mean size, were 0.17 eV (5%) for 19 sublimations of halides, 0.10 eV (9%) for 13 gaseous dimers and adducts, 0.31 eV (33%) for 9 gas reactions that each exchange two to four F for Cl (half of it from InF₃ alone) and 0.33 eV (35%) for 4 reactions that form gaseous acetylacetonates. In the first two groups its values mostly lie above the enthalpies. On r²SCAN+rVV10's structures the four shares were 4, 8, 50 and 52% in HSE06-D3(BJ); 11, 10, 39 and 46% in rev-vdW-DF2; 43, 42, 41 and 53% in RPBE; 4, 5, 35 and 24% in ωB97M-V.", "Energies are electronic ones, extrapolated to no smearing, with no zero-point, thermal or entropy terms and no spin–orbit coupling. They hold for this slab and coverage, and the slab's size wasn't varied for this case.", "These are differences between minima. No barrier was calculated, nor any decomposition of the ligands, and each gas is the one written molecule, though some would condense or form larger ones."], "doubts": ["An amorphous surface has many unlike sites, and this is one site of one small model."], "values": [{"quantity": "energy to take up the last ligand from its acid", "definition": "[the starting surface] + HI → [the surface with 1 I on its Al atom and 1 F fewer] + HF", "eV": {"r²SCAN+rVV10": 0.37, "HSE06-D3(BJ)": 0.11, "rev-vdW-DF2": 0.43, "RPBE": 0.61, "ωB97M-V": 0.34}, "agreement": "The 4 methods with dispersion agree on the sign, and span 0.32 eV, or 86% of r²SCAN+rVV10's value. RPBE, without dispersion, has the same sign as r²SCAN+rVV10."}, {"quantity": "energy for the atom to leave with its ligands", "definition": "[the surface with 1 I on its Al atom and 1 F fewer] → [the surface without its Al atom and 3 F] + AlF₂I", "eV": {"r²SCAN+rVV10": 5.52, "HSE06-D3(BJ)": 5.35, "rev-vdW-DF2": 4.5, "RPBE": 2.45, "ωB97M-V": 5.39}, "agreement": "The 4 methods with dispersion agree on the sign, and span 1.02 eV, or 18% of r²SCAN+rVV10's value. RPBE, without dispersion, has the same sign as r²SCAN+rVV10."}, {"quantity": "energy for the atom to leave as its plain halide", "definition": "[the starting surface] → [the surface without its Al atom and 3 F] + AlF₃", "eV": {"r²SCAN+rVV10": 5.57, "HSE06-D3(BJ)": 5.24, "rev-vdW-DF2": 4.59, "RPBE": 2.79, "ωB97M-V": 5.41}, "agreement": "The 4 methods with dispersion agree on the sign, and span 0.98 eV, or 18% of r²SCAN+rVV10's value. RPBE, without dispersion, has the same sign as r²SCAN+rVV10."}, {"quantity": "energy of the whole removal from this site", "definition": "[the starting surface] + HI → [the surface without its Al atom and 3 F] + AlF₂I + HF", "eV": {"r²SCAN+rVV10": 5.89, "HSE06-D3(BJ)": 5.45, "rev-vdW-DF2": 4.93, "RPBE": 3.07, "ωB97M-V": 5.73}, "agreement": "The 4 methods with dispersion agree on the sign, and span 0.96 eV, or 16% of r²SCAN+rVV10's value. RPBE, without dispersion, has the same sign as r²SCAN+rVV10."}, {"quantity": "energy of the vacancy's healing", "definition": "[the surface without its Al atom and 3 F] → [the surface without its Al atom and 3 F, with its other metal atoms free to change sites]", "eV": {"HSE06-D3(BJ)": -0.72, "rev-vdW-DF2": -0.57, "RPBE": -0.14, "ωB97M-V": -0.73}}, {"quantity": "dimerisation energy of the product", "definition": "2 AlF₂I → (AlF₂I)₂", "eV": {"r²SCAN+rVV10": -2.11, "HSE06-D3(BJ)": -1.97, "rev-vdW-DF2": -1.79, "RPBE": -1.44, "ωB97M-V": -2.0}, "agreement": "The 4 methods with dispersion agree on the sign, and span 0.32 eV, or 15% of r²SCAN+rVV10's value. RPBE, without dispersion, has the same sign as r²SCAN+rVV10."}, {"quantity": "energy to take up the last ligand from another reagent", "definition": "[the starting surface] + SiI₄ → [the surface with 1 I on its Al atom and 1 F fewer] + SiFI₃", "eV": {"r²SCAN+rVV10": -0.2, "HSE06-D3(BJ)": -0.27, "rev-vdW-DF2": -0.07, "RPBE": 0.13, "ωB97M-V": -0.23}, "agreement": "The 4 methods with dispersion agree on the sign, and span 0.20 eV, or 100% of r²SCAN+rVV10's value. RPBE, without dispersion, has the opposite sign to r²SCAN+rVV10."}, {"quantity": "energy of the whole removal from this site by that reagent", "definition": "[the starting surface] + SiI₄ → [the surface without its Al atom and 3 F] + AlF₂I + SiFI₃", "eV": {"r²SCAN+rVV10": 5.32, "HSE06-D3(BJ)": 5.08, "rev-vdW-DF2": 4.43, "RPBE": 2.58, "ωB97M-V": 5.16}, "agreement": "The 4 methods with dispersion agree on the sign, and span 0.89 eV, or 17% of r²SCAN+rVV10's value. RPBE, without dispersion, has the same sign as r²SCAN+rVV10."}], "notes": ["With 1 I, 1 of the surface's own O has changed site. That state's energy includes this, on which the methods can differ much.", "Around the vacancy, 1 of the surface's own O has changed site. That state's energy includes this, on which the methods can differ much.", "The energies of leaving and removal are to the vacancy at the atom's own site. Adding the energy of healing gives them once its neighbours have moved."], "states": {"about": "All of these are r²SCAN+rVV10's, unless a key names another method. An atom's number is its place in the cell, and a bonded neighbour is any atom within about 1.3 times the sum of the covalent radii. A slab's gap and edges are those of the whole thin slab at its k-points, surface states and underside included, so they aren't the material's own. Where a molecule has no bound empty level, its LUMO is a state of its box. The dipole is the whole cell's, and is positive where its positive end is on top. Numbers differ from state to state. Positions are those of the reacting atom, its ligands and their bonded neighbours, or of the atoms around a vacancy, with the vacuum along +z.", "each": [{"state": "the starting surface", "formula": "Al₃₆O₃₆F₃₆", "other_starts_relaxed_by_dft_lie_higher_by_eV": [0.05, 0.17, 0.21], "bonded_neighbours_Å": {"Al1": "F51 1.67, F59 1.93, F38 1.97, F57 2.10, O92 1.83, O83 1.92"}, "bonds_that_tie_it_to_the_surface_Å": {"Al1": [1.83, 1.92, 1.93, 1.97, 2.1]}, "bader_charges_e": {"Al1": 2.63}, "gap_eV": {"r²SCAN+rVV10": 4.72, "HSE06-D3(BJ)": 5.81}, "band_edges_from_the_vacuum_eV": {"r²SCAN+rVV10": {"highest_filled": -8.17, "lowest_empty": -3.46}, "HSE06-D3(BJ)": {"highest_filled": -9.03, "lowest_empty": -3.23}}, "dipole_e_Å": -0.18, "positions_Å": "Al1 8.30 4.44 13.32; F38 10.25 4.76 13.24; F51 8.59 3.05 14.20; F57 8.59 6.01 14.68; F59 6.50 4.71 13.95; O83 7.48 3.70 11.75; O92 8.21 5.95 12.31"}, {"state": "the surface with 1 I on its Al atom and 1 F fewer", "formula": "Al₃₆O₃₆IF₃₅", "other_starts_relaxed_by_dft_lie_higher_by_eV": [0.17, 0.32, 0.36, 0.68, 0.77], "bonded_neighbours_Å": {"Al1": "O91 1.81, O82 1.92, F58 1.92, F51 1.95, F56 1.97, I108 2.61"}, "bonds_that_tie_it_to_the_surface_Å": {"Al1": [1.81, 1.92, 1.92, 1.95, 1.97]}, "ligands'_bonds_to_metal_atoms_Å": ["I: I108–Al1 2.61, I108–Al30 3.12"], "rise_from_its_starting_place_Å": 0.01, "bader_charges_e": {"Al1": 2.57, "I108": -0.71}, "gap_eV": {"r²SCAN+rVV10": 4.5, "HSE06-D3(BJ)": 5.21}, "band_edges_from_the_vacuum_eV": {"r²SCAN+rVV10": {"highest_filled": -7.98, "lowest_empty": -3.48}, "HSE06-D3(BJ)": {"highest_filled": -8.45, "lowest_empty": -3.24}}, "dipole_e_Å": -0.17, "positions_Å": "Al1 8.31 4.45 13.33; Al30 7.39 0.01 13.57; F51 10.25 4.69 13.18; F56 8.63 5.89 14.64; F58 6.51 4.66 13.94; O82 7.51 3.67 11.77; O91 8.21 5.93 12.29; I108 8.76 2.46 14.96"}, {"state": "HI", "formula": "HI", "bonded_neighbours_Å": {"H1": "I2 1.61"}, "bader_charges_e": {"H1": -0.06, "I2": 0.06}}, {"state": "HF", "formula": "HF", "bonded_neighbours_Å": {"H1": "F2 0.92"}, "bader_charges_e": {"H1": 0.72, "F2": -0.72}}, {"state": "the surface without its Al atom and 3 F", "formula": "Al₃₅O₃₆F₃₃", "other_starts_relaxed_by_dft_lie_higher_by_eV": [0.07, 0.2, 0.29, 0.48], "bonded_neighbours_Å": {"F53": "Al2 1.87, Al7 2.02, Al22 2.11", "F55": "Al20 1.65", "O79": "Al6 1.68, Al22 1.73", "F37": "Al30 1.81, Al2 2.04", "Al22": "O79 1.73, O78 1.76, O81 1.82, O70 1.88, F53 2.11", "Al2": "O77 1.79, O100 1.83, O98 1.85, F53 1.87, F37 2.04", "Al30": "O94 1.76, O83 1.76, F37 1.81, F41 1.97, F54 2.11", "Al7": "O77 1.74, O97 1.76, O70 1.77, O83 1.82, F53 2.02"}, "gap_eV": {"r²SCAN+rVV10": 4.29, "HSE06-D3(BJ)": 5.41}, "dipole_e_Å": -0.19, "positions_Å": "Al2 20.20 7.27 13.61; Al7 21.09 7.03 10.95; Al22 18.78 5.18 10.91; Al30 23.31 5.81 12.74; F37 21.96 6.26 13.87; F53 20.14 5.91 12.34; F55 18.23 4.63 14.16; O79 19.24 3.65 11.57"}, {"state": "AlF₂I", "formula": "AlIF₂", "bonded_neighbours_Å": {"Al1": "F3 1.63, F2 1.63, I4 2.43"}, "bader_charges_e": {"Al1": 2.48, "F2": -0.87, "F3": -0.87, "I4": -0.73}, "homo_lumo_gap_eV": {"r²SCAN+rVV10": 5.48, "HSE06-D3(BJ)": 5.95}, "positions_Å": "Al1 8.23 8.11 7.44; F2 9.34 8.62 6.36; F3 6.66 8.11 7.00; I4 8.90 7.37 9.66"}, {"state": "AlF₃", "formula": "AlF₃", "bonded_neighbours_Å": {"Al1": "F4 1.63, F3 1.63, F2 1.63"}, "bader_charges_e": {"Al1": 2.6, "F4": -0.87}}, {"state": "the surface without its Al atom and 3 F, with its other metal atoms free to change sites", "formula": "Al₃₅O₃₆F₃₃", "other_starts_relaxed_by_dft_lie_higher_by_eV": [0.17, 0.2, 0.35, 0.63, 0.95, 1.04], "bonded_neighbours_Å": {"Al34": "F50 1.65, O79 1.75, O88 1.78, O98 1.83", "F50": "Al34 1.65", "O88": "Al34 1.78, Al7 1.92, Al2 2.00, Al22 2.03", "O79": "Al34 1.75, Al6 1.76, Al22 1.91", "Al2": "O77 1.76, O98 1.86, O88 2.00, F54 1.80, F37 1.88", "F37": "Al30 1.85, Al2 1.88", "Al20": "F40 1.66, O81 1.78, O86 1.79, O98 1.84", "Al30": "O83 1.74, O94 1.74, F37 1.85, F41 1.93, F55 2.10"}, "gap_eV": {"r²SCAN+rVV10": 4.68, "HSE06-D3(BJ)": 5.76}, "dipole_e_Å": -0.18}, {"state": "(AlF₂I)₂", "formula": "Al₂I₂F₄", "bonded_neighbours_Å": {"Al1": "F2 1.63, F3 1.80, F7 1.80, I4 2.43", "Al5": "F6 1.63, F7 1.80, F3 1.80, I8 2.43"}, "bader_charges_e": {"Al1": 2.52, "Al5": 2.52, "F7": -0.91, "I8": -0.74}}, {"state": "SiI₄", "formula": "SiI₄", "bonded_neighbours_Å": {"Si1": "I5 2.44, I3 2.44, I2 2.44, I4 2.44"}, "bader_charges_e": {"Si1": 2.04, "I5": -0.51}}, {"state": "SiFI₃", "formula": "SiI₃F", "bonded_neighbours_Å": {"Si1": "F2 1.58, I5 2.42, I3 2.42, I4 2.42"}, "bader_charges_e": {"Si1": 2.5, "F2": -0.87, "I5": -0.54}}]}, "run_times": ["r²SCAN+rVV10 relaxation in our DFT code, with the learned potential PET-MAD choosing the steps, 23 runs (104 to 108 atoms): 40 to 246 s each on 16 vCPUs (AMD EPYC, AMD EPYC 9755, Intel Xeon, Intel Xeon 6975P-C).", "r²SCAN+rVV10 single point in our DFT code, with a search for lower electronic states, 23 runs (104 to 108 atoms): 45 to 262 s each on 16 vCPUs (AMD EPYC, AMD EPYC 9755, Intel Xeon).", "search for low forms with the learned potential PET-MAD and D3(BJ), 9 runs (104 to 108 atoms): 526 to 4,035 s each on 16 vCPUs (AMD EPYC, Intel Xeon).", "search for low forms with the learned potential PET-MAD and D3(BJ) (108 atoms): 3,454 s on 32 vCPUs (AMD EPYC).", "rev-vdW-DF2 single point in our DFT code, with a search for lower electronic states, 4 runs (104 to 108 atoms): 74 to 93 s each on 16 vCPUs (AMD EPYC 9755, Intel Xeon).", "RPBE single point in our DFT code, with a search for lower electronic states, 4 runs (104 to 108 atoms): 29 to 44 s each on 16 vCPUs (AMD EPYC, AMD EPYC 9755).", "HSE06-D3(BJ) single point in our DFT code, with a search for lower electronic states, 3 runs (104 to 108 atoms): 12 to 19 s each on one H100.", "ωB97M-V single point in our DFT code, with a search for lower electronic states, 3 runs (104 to 108 atoms): 28 to 35 s each on one H100.", "HSE06-D3(BJ) single point in our DFT code, with a search for lower electronic states (108 atoms): 331 s on 16 vCPUs (Intel Xeon 6975P-C).", "ωB97M-V single point in our DFT code, with a search for lower electronic states (108 atoms): 2,241 s on 16 vCPUs (Intel Xeon).", "search for a molecule's low forms with the learned potential OrbMol-v2, 7 runs (2 to 7 atoms): 9 to 29 s each on 8 vCPUs (AMD EPYC).", "r²SCAN+rVV10 relaxation of a molecule in our DFT code, with the learned potential OrbMol-v2 choosing the steps, 7 runs (2 to 8 atoms): 12 to 20 s each on 16 vCPUs (AMD EPYC).", "r²SCAN+rVV10 single point of a molecule in our DFT code, with a search for lower electronic states, 6 runs (2 to 5 atoms): 29 to 56 s each on 8 vCPUs (AMD EPYC).", "rev-vdW-DF2 single point of a molecule in our DFT code, with a search for lower electronic states, 6 runs (2 to 5 atoms): 18 to 25 s each on 8 vCPUs (AMD EPYC).", "RPBE single point of a molecule in our DFT code, with a search for lower electronic states, 6 runs (2 to 5 atoms): 9 to 17 s each on 8 vCPUs (AMD EPYC).", "HSE06-D3(BJ) single point of a molecule in our DFT code, with a search for lower electronic states, 4 runs (2 to 4 atoms): 19 to 36 s each on 8 vCPUs (AMD EPYC).", "ωB97M-V single point of a molecule in our DFT code, with a search for lower electronic states, 4 runs (2 to 4 atoms): 63 to 90 s each on 8 vCPUs (AMD EPYC).", "r²SCAN+rVV10 single point of a molecule in our DFT code, with a search for lower electronic states (8 atoms): 30 s on 16 vCPUs (AMD EPYC).", "rev-vdW-DF2 single point of a molecule in our DFT code, with a search for lower electronic states (8 atoms): 18 s on 16 vCPUs (AMD EPYC).", "RPBE single point of a molecule in our DFT code, with a search for lower electronic states (8 atoms): 11 s on 16 vCPUs (AMD EPYC).", "HSE06-D3(BJ) single point of a molecule in our DFT code, with a search for lower electronic states, 3 runs (5 to 8 atoms): 11 to 17 s each on one H200.", "ωB97M-V single point of a molecule in our DFT code, with a search for lower electronic states, 3 runs (5 to 8 atoms): 16 to 20 s each on one H200."]}